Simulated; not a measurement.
{"formula": "Cu2GeS3", "space_group": "Imm2", "property": "point defect", "of": {"defect": "interstitial H"}, "method": {"name": "r²SCAN supercell at one k-point, searched from several starting structures in PBEsol, corrected for its size, and set against HSE06's band edges", "program": "VASP 6.6.1, with our DFT code for the band edges and the permittivity, and pydefect 0.10.1 for the correction", "known_error": "Hydrogen's levels were 0.07 eV from measured ones on average in eight semiconductors; formation energies were 0.5 eV off for Schottky and Frenkel pairs, nearly all in halides, and a like calculation of neutral oxygen vacancies was 0.8 eV off; those tests had no host whose gap r²SCAN closes."}, "notes": ["Charges from +1 to −1 were calculated, in a supercell of 54 atoms whose images lie 11.1 Å apart. There, at one mean-value k-point, away from Γ, VASP relaxed twelve defect structures with PBEsol, and then, with r²SCAN, the best at each charge that the defect held. A relaxation stops, often at its first step in the second functional, once it is predicted to gain under 4 meV more in the first or 8 meV in the second, and that gain is counted. One that runs out of steps may have up to 50 meV left. The size correction (after Kumagai and Oba) uses a static permittivity of 9.1 to 12.6 by axis, from our DFT code's perturbation theory with r²SCAN. That functional gives this crystal next to no gap, so the permittivity is a rough one, from a coarse k-mesh that avoids the points of high symmetry, and with the response to a field in HSE06.", "H₂ is taken as no richer than at 1000 K and 1 bar, and all else is at 0 K. Steam and hydrogen's other gaseous compounds are counted only as solids at 0 K, so in a crystal that hydrogen reduces easily the true formation energy is higher.", "The remaining notes are on the crystal's structure and ground state.", "r²SCAN puts Cu's and Ag's filled d levels too high, so such a compound's gap is typically 0.6 to 1.1 eV too narrow, and can close."], "caution": "Some of these results are doubtful; see the notes after them.", "structure": {"cell": {"a": 3.748, "b": 11.105, "c": 5.277}, "sites": [["Cu", "4d", 0, 0.3334, 0], ["Ge", "2a", 0, 0, 0.0304], ["S", "2b", 0, 0.5, 0.2591], ["S", "4d", 0, 0.1678, 0.2562]], "relaxed_in": "r²SCAN", "starting_structure": "a calculated one from the Materials Project"}, "values": {"host_band_gap_eV": 0.65, "stable_charges": [1, -1], "further_charges_may_be_stable": true, "transition_levels": [{"charges": "+1/-1", "above_valence_band_eV": 0.6, "below_conduction_band_eV": 0.04}], "formation_energy_with_fermi_level_at_valence_band_top_eV": {"+1": 1.18, "-1": 2.39}, "formation_energy_with_fermi_level_in_mid_gap_eV": 1.5, "growth_for_these_energies": {"favours_the_defect": "most", "chemical_potentials_from_elements_at_0_K_eV": {"H": -0.71}, "in_equilibrium_with": ["H₂ gas at 1000 K and 1 bar"]}}, "ground_state": {"method": "r²SCAN", "program": "our DFT code", "energy_above_hull_meV_per_atom": 11, "magnetic_order": "none"}, "notes_on_the_results": {"notes": ["Aligned by the mean electrostatic potential, HSE06's valence-band top lies 0.62 eV below r²SCAN's, and its conduction-band bottom 0.04 eV above r²SCAN's, whose bands overlap by 0.02 eV with the supercell's settings. Since its bands meet or nearly do, r²SCAN's edges needn't be the same states as HSE06's, so whatever rests on them is rough. Unless it is said below, a deep level stays put while those edges move, so its depth changes by that edge's shift.", "The level (+1/−1) is where those two charges cross, but the charge 0 may be stable between them, since not every starting structure settled in the search for a distortion that traps its electron. The charge of −1 may not be stable at all, since the state at a charge of 0 may lie lower.", "At a charge of +1, it has 1 S at 1.39 Å, and one Cu atom has moved 0.8 Å away from it. At a charge of −1, it has 1 Ge at 1.58 Å.", "Not every starting structure settled in the search for a distortion that traps an electron at a charge of +1, so a lower state at a charge of 0 may have been missed.", "These further numbers aren't settled. By r²SCAN's own states, at +1, 0 and −1, (+1/0) lies 0.07 eV inside the conduction band. At a charge of 0 the search for a trapped electron found one that is bound by 0.10 eV, but only 20% of it lies on its leading atom. The distortion that traps the electron costs 0.27 eV, so that its light would peak at 0.28 eV.", "The level (+1/−1) lies so near the conduction-band bottom that the charge −1 may not be stable. Only its likeliest places were calculated, so a lower one may have been missed. Only the nearest neighbours are listed, so longer bonds may be left out.", "Another form of this crystal is 2 meV per atom lower, so this one may be unstable to a distortion that this supercell can't hold."]}, "run_times": {"this_property": ["Our DFT code, r²SCAN single point (6 atoms, 72 k-points): 6 s on 4 vCPUs (AMD EPYC).", "Our DFT code, HSE06 single point with band energies, 2 runs (6 atoms, 135 k-points): 45 s (bands at 2 k-points) and 61 s (bands at 4 k-points) on 16 vCPUs (AMD EPYC).", "Our DFT code, HSE06 single point (6 atoms, 135 k-points): 24 s on 16 vCPUs (AMD EPYC).", "Our DFT code, r²SCAN single point with band energies (6 atoms, 243 k-points, bands at 4 k-points): 8 s on 4 vCPUs (AMD EPYC).", "Our DFT code, r²SCAN DFPT permittivity and Born charges with their ground state, stopped by an error (6 atoms, 72 k-points): 63 s on 16 vCPUs (AMD EPYC).", "Our DFT code, HSE06 DFPT permittivity and Born charges with their ground state (6 atoms, 72 k-points): 11 min on 16 vCPUs (AMD EPYC).", "Our DFT code, r²SCAN DFPT Γ-point phonons with their ground state (6 atoms, 72 k-points): 5.8 min on 4 vCPUs (AMD EPYC).", "pydefect, finite-size charge corrections, 15 runs: 2 s each on 4 vCPUs, summing to 30 s.", "Its runs, timed or not, include those on the perfect crystal, and any on an element, but not those behind its hull of competing phases."]}}